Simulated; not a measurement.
{"formula": "Pd2AuSb", "space_group": "Fm-3m", "property": "orbital make-up of the electronic states", "method": {"name": "r²SCAN, with Löwdin's projections of the states", "program": "our DFT code", "known_error": "In our tests on 61 crystals, our DFT code and VASP agreed within 0.05 eV on a centre and 1 point on a share nine times in ten, but another choice of orbitals often changes a share by 10 to 60% of itself, and typically moves a centre by 0.1 eV, or by 0.3 for an early metal's d and 0.7 for a metal's p."}, "notes": ["Our DFT code projects the states on free atoms' orbitals, made orthogonal by Löwdin's method, and our own script averages over energy, so counts and shares are approximate.", "A shell's centre is the mean energy of the middle 80% of its filled states, over all its element's atoms, and its marks are the means around their 10% and 90% points. Its count includes its share of the bonds, so a formally empty shell has one too.", "Energies are from the Fermi level, and states are counted down to −12 eV, or −17 for Sb 5s and Sb 5p. A shell may have gaps between its marks, so its centre is a mean and needn't be a level. Weight in a distant band can pull a mark far out, and the centre too.", "Densities of states are of both spins, and are converged to about 5%, except beside narrow peaks and in dips. Those at the Fermi level are averaged over about 0.1 eV, so beside a steep edge they take in its tail.", "The rest of the states lies in shells that aren't named, such as most elements' outer s, or in no orbital, as between the atoms. Most metals' empty p shells aren't projected on, so their neighbours' counts and shares take in part of that weight.", "These states are calculated without spin–orbit coupling, which would split Au 5d and Sb 5p."], "structure": {"cell": {"a": 6.515}, "sites": [["Pd", "8c", 0.25, 0.25, 0.25], ["Au", "4a", 0, 0, 0], ["Sb", "4b", 0.5, 0.5, 0.5]], "relaxed_in": "r²SCAN", "starting_structure": "a calculated one from the Alexandria database"}, "values": {"filled_shells": {"Pd 4d": {"electrons_per_atom": 9.4, "centre_eV": -2.98, "lower_mark_eV": -5.4, "upper_mark_eV": -1.4}, "Au 5d": {"electrons_per_atom": 9.7, "centre_eV": -4.41, "lower_mark_eV": -5.8, "upper_mark_eV": -2.2}, "Sb 5s": {"electrons_per_atom": 1.7, "centre_eV": -9.7, "lower_mark_eV": -11.2, "upper_mark_eV": -1.8}, "Sb 5p": {"electrons_per_atom": 3.3, "centre_eV": -4.34, "lower_mark_eV": -6.7, "upper_mark_eV": -0.7}}, "states_at_the_fermi_level_per_eV_per_atom": 0.31, "mean_states_per_eV_per_atom_in_ranges_from_the_fermi_level": {"−1.5 to 0 eV": 0.53, "−0.3 to 0 eV": 0.34, "0 to 0.3 eV": 0.31, "0 to 1.5 eV": 0.29}, "shares_at_the_fermi_level_percent": {"Pd 4d": 38, "Sb 5p": 35, "Au 5d": 7, "Sb 5s": 4, "the rest": 17}, "states_at_the_fermi_level_per_eV_per_atom_of_its_element": {"Pd 4d": 0.23, "Au 5d": 0.086, "Sb 5s": 0.044, "Sb 5p": 0.43}}, "ground_state": {"method": "r²SCAN", "program": "our DFT code", "energy_above_hull_meV_per_atom": 65, "magnetic_order": "none"}, "notes_on_the_results": {"notes": ["Within 1.5 eV of the Fermi level the density of states, per eV and atom and averaged over about 0.1 eV, is highest (0.80) at −1.05 eV. It stays above half of that from −1.23 to −0.23 eV. Within 1.5 eV of the Fermi level it is lowest (0.28) at +1.05 eV."]}, "run_times": {"this_property": ["Our DFT code, r²SCAN single point with density of states (4 atoms, 10×10×10 k-mesh, 18×18×18 k-mesh for the density of states): 10 s on 4 vCPUs (AMD EPYC)."]}}